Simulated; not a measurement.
{"formula": "BaCaOsO6", "space_group": "P312", "property": "relaxed structure and formation energy", "method": {"name": "r²SCAN", "program": "dft", "known_error": "On oxides and halides in our tests, it missed measured formation enthalpies by 0.07 eV per atom and volumes by 1% on average. Its competing phases and elements may have used any of our builds. Put on one zero, their energies agreed within 0.13 meV per atom in nine of ten, but about one magnetic run in fifty ended in another state."}, "notes": ["A learned potential took the relaxation's first steps, and DFT finished it. No distortion of lower symmetry was looked for, except any that an order of spins or orbitals brings, so the crystal may be unstable against one.", "The values with spin–orbit coupling rest on a further run, with no atom moved. All the others leave it out.", "The hull is built from a list of measured and predicted phases of these elements, in the same method. Most of those were relaxed by a learned potential and then loosely by DFT, which in a few left the potential's cell as it was.", "In our tests the cohesive energies of 22 transition metals missed by 0.4 eV per atom on average, and a compound carries its elements' errors in proportion.", "The formation energy is relative to bcc Ba, fcc Ca, hcp Os and O₂ molecules.", "Our list of phases has no other structure of this formula, so none was compared.", "The gap in r²SCAN is typically 20 to 30% too narrow, by our tests."], "values": {"formation_energy_eV_per_atom": -2.053, "energy_above_hull_meV_per_atom": 37, "cohesive_energy_eV_per_atom": 5.31, "band_gap_eV": 1.55, "gap_is_direct": true, "least_direct_gap_eV": 1.55, "density_g_per_cm3": 5.19, "volume_Å3_per_atom": 16.49, "magnetic_order": "none", "formation_energy_with_spin_orbit_eV_per_atom": -2.052, "band_gap_with_spin_orbit_eV": 1.49, "least_direct_gap_with_spin_orbit_eV": 1.49, "dimensions_of_bonding": 3, "is_polar": false, "nearest_neighbours_Å": {"Os–O": 1.85, "Ca–O": 2.29, "Ba–O": 2.69}, "neighbours": {"Ba": "6 O at 2.69 Å [BaO₆ octahedron, angles 86 to 102°]", "Ca": "6 O at 2.29 Å", "Os": "6 O at 1.85 Å [OsO₆ octahedron, angles 87 to 93°]", "O": "1 Os at 1.85 Å, 1 Ca at 2.29 Å and 1 Ba at 2.69 Å"}, "shortest_distances_of_other_pairs_Å": {"Ca–Os": 3.25}, "lowest_mixture_of_other_formulas": [{"formula": "Ba2OsO6", "space_group": "P-3m1", "share_of_atoms": 0.5, "formation_energy_eV_per_atom": -2.123, "structure_is_from": "our own calculations"}, {"formula": "Ca2OsO6", "space_group": "P4_2/mnm", "share_of_atoms": 0.5, "formation_energy_eV_per_atom": -2.058, "structure_is_from": "OQMD"}], "energy_above_that_mixture_meV_per_atom": 37}, "structure": {"cell": {"a": 5.621, "c": 5.424}, "sites": [["Ba", "1a", 0, 0, 0], ["Ca", "1d", "1/3", "2/3", 0.5], ["Os", "1f", "2/3", "1/3", 0.5], ["O", "6l", 0.4052, 0.0576, 0.6966]], "relaxed_in": "r²SCAN", "before_relaxation": {"source": "a calculated one from the Alexandria database", "space_group": "P312", "cell": {"a": 5.679, "c": 5.523}, "sites": [["Ba", "1a", 0, 0, 0], ["Ca", "1d", "1/3", "2/3", 0.5], ["Os", "1f", "2/3", "1/3", 0.5], ["O", "6l", 0.4034, 0.0564, 0.6957]]}}, "notes_on_the_results": {"notes": ["Through its 6 O, Ba shares corners with 6 Ca and 6 Os. Through its 6 O, Ca shares edges with 3 Os, and corners with 6 Ba. Through its 6 O, Os shares edges with 3 Ca, and corners with 6 Ba.", "The relaxed crystal is itself among the listed phases, one from Alexandria.", "No moments survive from a start with parallel spins.", "The band gap is direct, at Γ."]}, "run_times": {"relaxation_and_ground_state": ["The learned potential PET-MAD, first guess at the structure, which DFT may not use (9 atoms): 11 s on 4 vCPUs (AMD EPYC).", "r²SCAN single point, 3 runs (9 atoms): from 6 s (4×4×4 k-mesh) to 13 s (7×7×7 k-mesh) on 4 vCPUs (AMD EPYC), summing to 28 s.", "r²SCAN relaxation (9 atoms, 80 k-points, 4 steps): 10 s on 4 vCPUs (AMD EPYC).", "r²SCAN single point with band energies, 2 runs (9 atoms, 80 k-points): 8 s (bands at 3 k-points) and 13 s (bands at 65 k-points) on 4 vCPUs (AMD EPYC).", "r²SCAN+SOC single point with band energies (9 atoms, 4×4×4 k-mesh, bands at 7 k-points): 13 s on 4 vCPUs (AMD EPYC).", "Together these used 5.5 vCPU-minutes."]}}